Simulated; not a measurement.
{"formula": "Cu2MgMn3O8", "space_group": "P4_332", "property": "electric field gradients and quadrupole couplings", "method": {"name": "r²SCAN+U (U = 3 eV on Cu and 1.7 eV on Mn)", "program": "dft", "known_error": "In our tests on 74 crystals, none a known magnet or with a U, 83 quadrupole couplings lay typically 10% from the measured ones, but small ones can be far off, and in four salts with nearly degenerate d orbitals Fe's Mössbauer splittings were mostly 1.6 to 3 times too large."}, "notes": ["The gradients are for atoms at rest. Vzz is the tensor's principal value of largest size. A coupling is the size of eQVzz/h, for the isotope's tabulated quadrupole moment Q (Stone, IAEA, INDC(NDS)-0833, 2021). A site's number counts its element's sites in the structure's order.", "The gradients are those of the magnetic state, whose order, uneven filling of the orbitals or slight distortion can give a site a gradient or an asymmetry that the structure's symmetry forbids. Where it makes a site's atoms differ, the largest is given. An NQR line leaves out the hyperfine field of that order, which would split it.", "The remaining notes are on the crystal's structure and ground state.", "In our tests on oxides, the gap in r²SCAN with a U missed measured ones by 0.5 eV on average, and was about as often too wide as too narrow.", "r²SCAN+U can choose the wrong magnetic order, or give one to a crystal that really has none."], "values": {"sites": {"Cu": {"Vzz_1e21_V_per_m2": 2.51, "asymmetry": 0.0, "Vzz_axis": "along ⟨111⟩ (towards a neighbouring O)", "isotope": "63Cu", "quadrupole_coupling_size_MHz": 13.4, "highest_NQR_line_MHz": 6.68}, "Mg": {"Vzz_1e21_V_per_m2": -1.33, "asymmetry": 0.0, "isotope": "25Mg", "quadrupole_coupling_size_MHz": 6.38, "highest_NQR_line_MHz": 1.92}, "Mn": {"Vzz_1e21_V_per_m2": -1.64, "asymmetry": 0.73, "isotope": "55Mn", "quadrupole_coupling_size_MHz": 13.1, "highest_NQR_line_MHz": 3.62}, "O1": {"Vzz_1e21_V_per_m2": -0.33, "asymmetry": 0.0, "isotope": "17O", "quadrupole_coupling_size_MHz": 0.202, "highest_NQR_line_MHz": 0.061}, "O2": {"Vzz_1e21_V_per_m2": -7.37, "asymmetry": 0.1, "isotope": "17O", "quadrupole_coupling_size_MHz": 4.56, "highest_NQR_line_MHz": 1.37}}}, "structure": {"cell": {"a": 8.298}, "sites": [["Cu", "8c", 0.5068, 0.5068, 0.5068], ["Mg", "4a", 0.125, 0.125, 0.125], ["Mn", "12d", 0.125, 0.6195, 0.6305], ["O", "8c", 0.3652, 0.3652, 0.3652], ["O", "24e", 0.0981, 0.8768, 0.1059]], "relaxed_in": "r²SCAN+U (U = 3 eV on Cu and 1.7 eV on Mn)", "starting_structure": "a calculated one from the Materials Project"}, "ground_state": {"method": "r²SCAN+U", "program": "dft", "energy_above_hull_meV_per_atom": 1, "magnetic_order": "ferromagnetic"}, "notes_on_the_results": {"notes": ["Among the atoms of Cu, Vzz lies along 4 different directions.", "By Löwdin's projections, Cu's d orbitals hold 9.71 electrons, and dxy + dx²−y² − (dxz + dyz)/2 − dz² is 0.00, with z along the axis of Vzz. These counts move charge from anions to cations, so they compare only between sites with like neighbours, and to about 0.03 electron. A positive imbalance makes Vzz more positive, but uneven p orbitals, which aren't counted, often outweigh it."]}, "run_times": {"this_property": ["r²SCAN+U single point with electric field gradients (56 atoms, 128 k-points, spin-polarised): 2.2 min on 16 vCPUs (AMD EPYC).", "r²SCAN+U single point (56 atoms, 128 k-points, spin-polarised): 2.4 min on 16 vCPUs (AMD EPYC).", "Together these used 74 vCPU-minutes."]}}